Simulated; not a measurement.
{"formula": "GaAs", "space_group": "F-43m", "property": "piezoelectric response", "method": {"name": "r²SCAN, from the Berry phases and stresses of strained cells, the Born charges and the vibrations at Γ, at 0 K", "program": "dft", "known_error": "In our tests of r²SCAN on three crystals like wurtzite, d₃₃ was 2 to 20% from the measured one, and a soft crystal's coefficients, or those whose electrons' and atoms' parts largely cancel, can be much further off."}, "notes": ["The coefficients are the independent ones of one domain, in Voigt's notation, with x along a and y in the plane of a and b. e is for a held strain, and d for a free crystal."], "caution": "Some of these results are doubtful; see the notes after them.", "structure": {"cell": {"a": 5.666}, "sites": [["Ga", "4a", 0, 0, 0], ["As", "4c", 0.25, 0.25, 0.25]], "relaxed_in": "r²SCAN", "starting_structure": "a measured one from the Crystallography Open Database"}, "values": {"largest_longitudinal_e_C_per_m2": 0.28, "largest_longitudinal_d_pC_per_N": 2.3, "largest_shear_d_pC_per_N": 4.0, "size_of_hydrostatic_d_pC_per_N": 0.0, "largest_longitudinal_g_mV_m_per_N": 19.0, "largest_thickness_coupling_k2_percent": 0.4, "largest_shear_thickness_coupling_k2_percent": 0.8, "largest_clamped_film_e31f_C_per_m2": 0.24, "largest_harvesting_figure_GPa": 0.5, "e_C_per_m2": {"e14": -0.24}, "d_pC_per_N": {"d14": -4.0}, "elastic_constants_GPa": {"C11": 117, "C12": 50.3, "C44": 60.4}}, "measured": ["Measured: C11 118.8 GPa (single crystal, 293 K, ultrasonic).", "Measured: C11 121.1 GPa.", "Measured: C11 119.04 GPa (zincblende, single crystal, 298 K, adiabatic).", "Measured: C12 53.8 GPa (cubic, single crystal).", "Measured: C12 53.2 GPa.", "Measured: C12 53.72 GPa (single crystal, 300 K).", "Measured: C44 59.5 GPa (zinc blende, single crystal, 300 K).", "Measured: C44 59.4 GPa (zinc blende).", "Measured: C44 59.6 GPa (zincblende).", "Measured: piezoelectric coefficient d14 2.6 pC/N (zincblende, 300 K).", "Measured: piezoelectric coefficient d14 2.6 pC/N (cubic (-43m), single crystal).", "Measured: piezoelectric coefficient e14 0.16 C/m² (zincblende, magnitude only).", "Measured: piezoelectric coefficient e14 0.154 C/m² (single crystal).", "Measured: piezoelectric coefficient e14 -0.16 C/m² (300 K)."], "ground_state": {"method": "r²SCAN", "program": "dft", "energy_above_hull_meV_per_atom": 0, "magnetic_order": "none"}, "notes_on_the_results": {"notes": ["The longitudinal e is largest in size along [111], at −0.28 C/m². Of that, −0.93 comes from the electrons with the atoms held, and +0.65 from the atoms' shifts, which follow the vibration at 265 cm⁻¹ (52% Ga and 48% As, by kinetic energy).", "A plate's most nearly longitudinal thickness vibration has a coupling k² of up to 0.4%, with the plate's normal along [111]. Along it, the static permittivity with the cell held is 13.6, and the stiffness against stretching is 153 GPa. A shear thickness vibration's k² is up to 0.8%, with the normal along [110].", "In a film that its substrate holds in the plane, the transverse coefficient e₃₁,f, which is the charge on its faces for a stretch in the plane, is up to 0.24 C/m² in size, with the film's normal along [001]. The harvesting figure e₃₁,f²/ε is up to 0.5 GPa, with the normal along [001], where the film's relative permittivity is 13.6.", "In size, the largest longitudinal d is 2.3 pC/N, along [111]. The largest voltage coefficient g of a plate with electrodes on its faces, which is d over the free crystal's permittivity, both along its normal, is 19.0 mV m/N, along [111]. The largest shear coefficient of any cut is 4.0 pC/N in size, with the field along [001], and the shear in the plane normal to the field. The crystal isn't polar, so an equal pressure on all sides gives no polarisation.", "The electrons' and the atoms' parts largely cancel, so e and the figures that follow from it are rough.", "The remaining notes are on the crystal's structure and ground state.", "At its size, the gap in r²SCAN is typically 20 to 40% too narrow, by our tests, and can be under half the real one."]}, "run_times": {"this_property": ["r²SCAN DFPT Γ-point phonons, permittivity and Born charges with their ground state (2 atoms, 8×8×8 k-mesh, 10×10×10 k-mesh for the field's response in a reduced basis): 42 s on 4 vCPUs (Intel Xeon).", "r²SCAN single point with Berry-phase polarisation, 3 runs (2 atoms, 11×11×11 k-mesh): 4 to 8 s each on 4 vCPUs (AMD EPYC), summing to 20 s.", "Together these used 4.1 vCPU-minutes."]}}